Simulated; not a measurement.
{"step": "SiHCl3* → SiHCl2* + Cl*", "covered_by": "dmap*, 3 in the cell, or 1.9 a nm²", "abbreviations": {"dmap": "1-dimethylamino-2-propoxide, C5H12NO"}, "face": "NiSi(111)", "about": "Part of a network of reactions for the thermal atomic layer deposition of NiSi on itself. The slab was cut from the crystal at rev-vdW-DF2's lattice (a = 5.156, b = 3.364, c = 5.600 Å), and is 8.2 Å thick, with its lowest 57% of atoms held and Ni and Si outermost. In rev-vdW-DF2 it had the lowest surface energy, by only 1 to 3%, of 39 endings of 9 low-index faces that aren't polar, each in its smallest cell, at chemical potentials midway between those of the film's equilibria with its two neighbouring solids. In rev-vdW-DF2's tests of this slab with Cl, CO and an adatom, a finer k-mesh than the energies' moved an energy of adsorption by up to 0.01 eV (0.8%), a wider cell (where the site was the same) by 0.009 eV (0.7%), and more held layers by 0.03 eV (2.3%), where the percentages are of those energies' mean size.", "method": "Plane-wave PAW DFT in our DFT code. rev-vdW-DF2 made the structures and vibrations, from starts that learned potentials proposed, and r²SCAN+rVV10, optB88-vdW and RPBE are single points on those structures. optB88-vdW is close kin to rev-vdW-DF2, so their agreement shows little. RPBE has no dispersion, so it binds large fragments too weakly, to the slab and to each other. A star marks what is adsorbed. Energies are electronic, with no zero-point energy unless they say so. PET-MAD ran with D3 dispersion. The slab is Ni56Si64, with its lowest 68 atoms held, in a cell of 1.54 nm² by 27.5 Å, with a dipole correction. Its k-mesh is 2×2 shifted for structures and 3×3 shifted for energies, which are extrapolated from a Gaussian smearing of 0.2 eV. Each energy had a search for lower electronic states. rev-vdW-DF2's also tested for a magnet, and the other methods have spin only where it found one. In a bond or a structure the slab's atoms are marked (s) and the layer's (l), and z is from the slab's highest atom under the layer alone. Atoms count as bonded within 1.22 times the sum of their covalent radii plus 0.1 Å, and hollows of different stacking aren't told apart. Wavenumbers are with the slab held still, so by the reduced mass the stretch of a bond to one of its atoms is too low, by up to about half where that atom is much the lighter. The layer is held still too, so the stretch of a heavy atom's bond to one of its light atoms can be several times too low. The layer's copies are spectators, and whatever the equation names is added to them. Every structure has that same count, which stay whole on the slab but are arranged anew, and its energy is taken against the layer alone, as its own search arranged it, which needn't be the lowest way. What is added can squeeze the spectators into the rest of a small cell, which can cost more than on a wide face at this coverage. Only a metal atom that is added, bare or in a complex, may bond to spectators, and not if one of its ligands is their like. Any other bond to one counts as another species, and so as another step. Whether such a layer would form, or last at a process's temperature, isn't tested here. Each reactant and product is at its lowest found, in a cell of its own with the whole layer. But SiHCl3* was sought by landing the free molecule, so a lower form may lie behind a barrier. A path may pass through such a form, and the values still count from the given one.", "the_layer_alone_in_rev-vdW-DF2": {"copies_by_their_bonds": {"N to 1 Si; O to 1 Si": 3}}, "search": "The learned potential PET-MAD began 18 scans and 40 guesses with the bonds half made, tried tops in 80 further arrangements of the spectators, and refined the lowest. DFT tried 1 of its lowest paths, and a lower one may exist. Moves between sites, of the spectators too, are taken to be faster than the step.", "known_errors": ["Against 15 barriers of small molecules on Ru, Rh, Ir and NiAl, derived from measurements (three are those of functionals that match molecular beams, one of them RPBE), the mean absolute error was 0.41 eV (46% of the mean size) in rev-vdW-DF2, 0.50 (55%) in r²SCAN+rVV10, 0.35 (39%) in optB88-vdW and 0.16 (18%) in RPBE. On average rev-vdW-DF2 put the 7 from the gas 0.56 eV (77%) too low, the 5 splittings on the surface 0.29 eV (31%) too low and the 3 recombinations 0.28 eV (22%) too high. In rev-vdW-DF2, 29 differences between them of over 0.2 eV (0.87 on average) were 58% off, and 86% had the right sign. So rev-vdW-DF2 missed our pass mark (0.2 eV and 25%, with differences under 50% off and 85% right in sign). RPBE met it. Trends between faces are barely tested. No measured case had a halogen, a precursor or a large ligand, or was on Mo or a silicide.", "That check is of clean faces. Among spectators only two values were checked, water's binding among O on Ru and CO's barrier to burning among O on Rh (with 0.44 of a layer, against the measured 0.5), and the mean absolute error was 0.18 eV (20% of the mean size) in rev-vdW-DF2, 0.33 (37%) in r²SCAN+rVV10, 0.18 (21%) in optB88-vdW and 0.27 (30%) in RPBE. These are too few for a pass.", "A lower arrangement may exist. A fragment that is no step's reactant has seldom had such a start.", "Of 161 random states and tops on covered faces, a search twice as long from another seed found one lower by over 0.1 eV for 29 (18%), by 1.12 eV at most, and only a higher one for 25. It found one for 1 of the 2 that had none.", "In 14 random cases with no spin in the narrower cells, VASP's r²SCAN+rVV10 gave the saddles' heights over their two ends within 0.008 eV of this program's on average (1.0% of their mean size), and 0.04 eV at worst."], "outcome": "The top is a saddle that was converged on DFT's forces, with a negative curvature along its mode. DFT relaxations from its two sides gave the structures before and after it. Those could stop at 0.05 eV/Å, so either may be a shelf and no true minimum. The saddle's mode hardly changes the reacting Si–Cl distance, so it's mainly another motion, such as a turn, a slide or an approach to the slab.", "top_above_the_reactants_eV": {"covered": {"rev-vdW-DF2": 0.44, "r²SCAN+rVV10": 0.47, "optB88-vdW": 0.39, "RPBE": 1.09, "range": "0.70 eV, 117% of their mean size (0.08 eV without RPBE)"}}, "top_above_the_free_molecule_eV": {"covered": {"rev-vdW-DF2": 0.05, "r²SCAN+rVV10": 0.06, "optB88-vdW": -0.15, "RPBE": 1.37, "range": "1.52 eV, 373% of their mean size (0.21 eV without RPBE)", "signs": "differ"}}, "top_above_the_products_eV": {"covered": {"rev-vdW-DF2": 1.99, "r²SCAN+rVV10": 2.22, "optB88-vdW": 2.03, "RPBE": 2.35, "range": "0.36 eV, 17% of their mean size (0.23 eV without RPBE)"}}, "reaction_energy_eV": {"covered": {"rev-vdW-DF2": -1.55, "r²SCAN+rVV10": -1.74, "optB88-vdW": -1.64, "RPBE": -1.26, "range": "0.48 eV, 31% of their mean size (0.19 eV without RPBE)", "signs": "agree"}, "clean": {"rev-vdW-DF2": -1.39, "r²SCAN+rVV10": -1.56, "optB88-vdW": -1.38, "RPBE": -1.21}}, "rates": {"about": "By transition-state theory, at kT/h over the highest in free energy of the top and the two sides, with no tunnelling, diffusion or count of equivalent paths. Where two fragments meet, a constant is per site, and is to be multiplied by both coverages. The adsorbate's atoms vibrate harmonically on a rigid slab, with imaginary modes and those under 50 cm⁻¹ raised to that, which understates the entropy of what is loosely bound. They leave out the layer's own vibrations and the entropy of its arrangements.", "°C": [200, 300, 400], "forward": {"rev-vdW-DF2_zero_point_change_to_the_top_eV": -0.04, "rev-vdW-DF2_prefactor_over_the_top_at_300_°C_per_s": "3.0e+11", "log10_rate_constant_per_s": {"rev-vdW-DF2": [7.2, 7.9, 8.5], "r²SCAN+rVV10": [6.8, 7.6, 8.2], "optB88-vdW": [7.7, 8.3, 8.8], "RPBE": [0.3, 2.2, 3.6], "range": [7.4, 6.1, 5.2], "range_without_RPBE": [0.9, 0.7, 0.6]}}, "backward": {"rev-vdW-DF2_zero_point_change_to_the_top_eV": -0.02, "rev-vdW-DF2_prefactor_over_the_top_at_300_°C_per_s": "1.2e+12", "log10_rate_constant_per_s": {"rev-vdW-DF2": [-9.0, -5.3, -2.7], "r²SCAN+rVV10": [-11.4, -7.3, -4.4], "optB88-vdW": [-9.4, -5.7, -3.0], "RPBE": [-12.8, -8.5, -5.4], "range": [3.8, 3.2, 2.7], "range_without_RPBE": [2.4, 2.0, 1.7]}}, "from_the_gas": {"about": "Of an ideal gas that is trapped at every collision, and then either leaves or takes this step, on 15 sites a nm². It assumes a free way to where the path begins, which may be a ready hole in the layer, so the real chance may be orders of magnitude lower.", "collisions_per_site_and_s_at_10_Pa": [6900.0, 6300.0, 5800.0], "log10_chance_per_collision_if_the_way_in_is_free": {"rev-vdW-DF2": [-5.2, -5.0, -4.8], "r²SCAN+rVV10": [-5.3, -5.1, -4.9], "optB88-vdW": [-3.1, -3.3, -3.3], "RPBE": [-19.3, -16.6, -14.7], "range": [16.2, 13.3, 11.4], "range_without_RPBE": [2.2, 1.8, 1.6]}}}, "in_rev-vdW-DF2": {"apart": {"SiHCl3*": "it lies clear of the slab", "Cl*": "Cl to 1 Si", "SiHCl2*": "Si to 1 Si"}, "along_the_path": {"before": {"eV_against_the_top_on_the_structures_mesh": -0.22, "parting_Si2–Cl5_Å": 2.04, "bonded": "no bond to the slab"}, "top": {"eV_against_the_top_on_the_structures_mesh": 0.0, "parting_Si2–Cl5_Å": 2.06, "bonded": "Si to 1 Ni; H to 1 Ni"}, "after": {"eV_against_the_top_on_the_structures_mesh": -0.89, "parting_Si2–Cl5_Å": 3.33, "bonded": "Si to 1 Ni and 1 Si; H to 1 Ni; Cl to 1 Si"}}, "at_the_top": {"bonds_to_the_slab_Å": {"Si2–Ni(s)": [2.8], "H3–Ni(s)": [1.67]}, "own_bonds_Å": {"Cl1–Si2": 2.07, "Si2–H3": 1.56, "Si2–Cl4": 2.1, "Si2–Cl5": 2.06}, "bader_charge_e": -0.17, "bader_charges_e": {"Cl1": -0.73, "Si2": 2.59, "H3": -0.55, "Cl4": -0.74, "Cl5": -0.74}, "work_function_eV": {"the_layer_alone": 2.56, "with_it": 3.31}, "wavenumbers_cm-1": "91i 40 63 76 99 121 160 180 202 386 503 523 540 1134 1568", "to_the_nearest_spectators_Å": ["Cl5–H(l) 2.56", "Cl4–H(l) 2.90", "Cl1–O(l) 3.08"]}}, "notes": ["Some of the clean face's values are from a cell of another width.", "In RPBE the reactant lies above the free molecule at this structure, so barriers and rates from that state mean little there."], "doubts": ["The barrier to getting through the layer from the gas has no estimate here, and may be what limits this step."], "run_times": ["a search for a fragment's layers with the learned potential PET-MAD (272 atoms): 9,160 s on 16 vCPUs (AMD EPYC).", "anneals by molecular dynamics, and relaxations with a learned potential, and not DFT (177 atoms): 153 s on one shared H100.", "relaxations with a learned potential, and not DFT (177 atoms): 2 s on one shared H100.", "rev-vdW-DF2 relaxation of a slab in our DFT code, 4 runs (177 atoms): 172 to 348 s each on 16 vCPUs (AMD EPYC).", "rev-vdW-DF2 single point on a slab in our DFT code, with a search for lower electronic states, 4 runs (177 to 182 atoms): 72 to 1,631 s each on 16 vCPUs (AMD EPYC, Intel Xeon).", "a search for a fragment's poses with the learned potential PET-MAD (125 atoms): 744 s on 16 vCPUs (Intel Xeon).", "a search for a step's saddles with the learned potential PET-MAD, 2 runs (125 to 182 atoms): 2,302 to 4,335 s each on 16 vCPUs (Intel Xeon).", "a search for a fragment's poses among spectators with the learned potential PET-MAD (182 atoms): 866 s on 16 vCPUs (AMD EPYC).", "rev-vdW-DF2 search for a saddle and its ends in our DFT code, with the learned potential PET-MAD choosing the steps (182 atoms): 2,034 s on 16 vCPUs (Intel Xeon).", "r²SCAN+rVV10 single point on a slab in our DFT code, with a search for lower electronic states, 2 runs (177 to 182 atoms): 587 to 1,168 s each on 16 vCPUs (Intel Xeon).", "optB88-vdW single point on a slab in our DFT code, with a search for lower electronic states, 2 runs (177 to 182 atoms): 121 to 128 s each on 16 vCPUs (AMD EPYC, Intel Xeon).", "RPBE single point on a slab in our DFT code, with a search for lower electronic states, 2 runs (177 to 182 atoms): 84 to 108 s each on 16 vCPUs (AMD EPYC, Intel Xeon).", "rev-vdW-DF2 force constants of an adsorbate by finite differences in our DFT code (182 atoms): 1,044 s on 16 vCPUs (AMD EPYC)."]}